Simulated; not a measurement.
{"formula": "Ti3Nb2Pt", "space_group": "Cmmm", "property": "optical response and colour of a metal", "method": {"name": "r²SCAN", "program": "dft", "known_error": "In our tests on 21 metals, its reflectance near 633 nm missed the measured one by 4 percentage points in the median, but by 19 to 28 in copper, TiN and AuAl₂, and in an earlier test by 38 in VN."}, "notes": ["The spectrum is that of independent particles, without local fields or spin–orbit coupling. The free electrons' damping isn't calculated, but taken as 0.1 eV. The transitions between bands are smeared by 0.1 eV, and their lifetimes, which would smooth peaks and dips, are left out.", "A reflectance is a flat surface's at normal incidence, and the colour is that of its mirror reflection in daylight. They and ε are means over polarisations. The film is free-standing and has that mean ε, and the sunlight is AM1.5G. The sphere is far smaller than the wavelength, and a value for a range is a mean over photon energy.", "The lowest plasmon is taken as the first energy at which ε₁ rises through zero with an ε₂ under 2, or under 5 if that zero is sharp. The strongest peak of energy loss can lie far higher. Over 8 eV ε₁ often grazes zero, so the plasmon can be many eV wide, and another zero could have counted. Its energy hasn't been tested against measurement."], "structure": {"cell": {"a": 4.468, "b": 13.519, "c": 6.546}, "sites": [["Ti", "4k", 0, 0, 0.2582], ["Ti", "8n", 0, 0.3313, 0.2556], ["Nb", "2b", 0.5, 0, 0], ["Nb", "2c", 0.5, 0, 0.5], ["Nb", "4i", 0, 0.1672, 0], ["Pt", "4j", 0, 0.1672, 0.5]], "relaxed_in": "r²SCAN", "starting_structure": "a calculated one from the Alexandria database"}, "values": {"unscreened_plasma_energy_of_free_electrons_eV": 4.08, "least_unscreened_plasma_energy_over_polarisations_eV": 3.92, "polarisation_of_plasmon_and_onset": "none, as they are those of the mean ε", "lowest_plasmon_eV": 11.3, "interband_onset_eV": null, "reflectance_percent": {"450 nm": 56, "550 nm": 61, "633 nm": 61, "650 nm": 62}, "permittivity_at_633_nm": {"ε1": -5.5, "ε2": 24}, "interband_ε2": {"0.5 eV": 105, "0.75 eV": 76, "1 eV": 63, "1.25 eV": 45, "1.5 eV": 31, "2 eV": 23, "3 eV": 17, "5 eV": 10}, "plasmonic_quality_−ε1/ε2_at_633_nm": 0.23, "colour_CIELAB": {"L*": 82, "a*": -1, "b*": 4, "C*": 4}, "sunlight_absorbed_by_an_opaque_piece_percent": 34, "daylight_through_a_10_nm_film_percent": 18, "width_of_hyperbolic_range_eV": 0.0, "absorption_of_a_small_sphere_in_water_um2_per_um3": {"400 to 700 nm": 13, "700 to 1350 nm": 3.5}, "mean_interband_ε2_from_800_to_2500_nm": 61}, "ground_state": {"method": "r²SCAN", "program": "dft", "energy_above_hull_meV_per_atom": 94, "magnetic_order": "none"}, "notes_on_the_results": {"notes": ["The free electrons' plasma energy is 4.08 eV (4.2 along a, 3.9 along b and 4.1 along c). With the transitions between bands, the lowest plasmon lies at 11.30 eV, where the mean ε₁ rises through zero and ε₂, with the free electrons' part, is 1.5.", "The mean ε₂ of the transitions between bands is already over 1 at 0.3 eV, the lowest energy that is looked at, so no onset is given. A clear window, in which it stays under 1 just above the plasmon, is looked for only where the plasmon lies under 5 eV.", "The absorption of a small sphere of it in water has no strong, clear peak between 0.5 and 5 eV, but rises to 47 μm² per μm³ by 5 eV. The sphere's plasmon needs ε₁ near −3.5 and a small ε₂."]}, "run_times": {"this_property": ["r²SCAN single point with independent-particle optics (12 atoms, 320 k-points, 80-point k-mesh for the optics, 204 bands, k·p interpolation between the k-points): 97 s on 4 vCPUs (AMD EPYC)."]}}